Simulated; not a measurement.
{"formula": "ZrGa3", "space_group": "I4/mmm", "property": "dilute substitutional solute", "of": {"solute": "Se"}, "method": {"name": "r²SCAN supercell, relaxed in a fixed cell and corrected for its strain", "program": "dft", "known_error": "In pure non-magnetic metals, plain r²SCAN missed 22 measured heats of solution by 0.13 eV on average and up to 0.5, 32 changes of volume by 0.6 Å³ and up to 3.8, with transition metals' the worst, and 18 bindings with a vacancy by 0.07 eV and up to 0.2, and all three heats at saturation were 0.3 to 0.7 eV too high; no compound was checked."}, "notes": ["One atom of Se took the place of one of Ga or Zr in a supercell of 72 atoms that repeats every 11.9 Å, and the atoms were relaxed in the fixed cell. Each of four unlike sites was calculated.", "An element's sites are numbered in the order in which the structure lists them."], "values": {"replaces": "Ga", "site": ["Ga", "4d", 0, 0.5, 0.25], "heat_of_solution_from_its_element_eV": 0.56, "chemical_potential_of_the_replaced_atom_for_that_heat_from_its_element_eV": -0.16, "heat_of_solution_at_saturation_eV": 2.05, "change_of_volume_Å3_per_solute_atom": 5.3}, "structure": {"cell": {"a": 3.951, "c": 17.465}, "sites": [["Zr", "4e", 0, 0, 0.1184], ["Ga", "4c", 0, 0.5, 0], ["Ga", "4d", 0, 0.5, 0.25], ["Ga", "4e", 0, 0, 0.3767]], "relaxed_in": "r²SCAN", "starting_structure": "a calculated one from the Materials Project"}, "ground_state": {"method": "r²SCAN", "program": "dft", "energy_above_hull_meV_per_atom": 0, "magnetic_order": "none"}, "notes_on_the_results": {"notes": ["Its heat of solution on Ga2 is 0.56 eV, counted from trigonal Se (space group P3_121). That is for the growth of the host that favours the solute most, with a chemical potential, counted from the element at 0 K, of −0.16 eV for Ga, in equilibrium with solid ZrGa₂ from our own calculations. The heat would be 0.90 eV on Ga1, 1.04 eV on Ga3 and 1.12 eV on Zr, in the growth that favours each. So those differences needn't be site preferences. The Se prefers the site of Ga2 to that of Zr by 1.05 eV where the host is grown poorest in Ga, and the site of Ga2 to that of Zr by 0.41 eV where it is poorest in Zr. At saturation the heat on Ga2 is 2.05 eV, with chemical potentials, counted from the elements at 0 K, of −1.36 eV for Se and −0.03 eV for Ga, in equilibrium with solid GaSe from the Materials Project and solid ZrSe₂ from the Materials Project. The higher the heat at saturation, the less dissolves.", "With the Se on Ga2, relaxing moves the nearest atoms: 8 Ga by 0.15 Å outwards; 4 Zr by 0.08 Å inwards. The Se stays on the site, and as nearest neighbours has 8 Ga at 2.94 to 3.11 Å and 4 Zr at 2.95 Å. By the cell's stress and the host's bulk modulus, each atom of Se would swell the crystal by 5.3 Å³, or 31% of a mean atom's volume. This state has no moments, and no run started with one on the solute.", "On Ga1 the Se would change the volume by +6.5 Å³, and has 4 Zr at 2.84 Å and 8 Ga at 2.85 to 3.24 Å. On Ga3 it would change the volume by +5.9 Å³, and has 4 Zr at 2.75 Å and 8 Ga at 2.92 to 3.17 Å. On Zr it would change the volume by +10.9 Å³, ends 1.08 Å off the site, and has 8 Ga at 2.61 to 2.92 Å.", "No site between the atoms was calculated. Each cell was relaxed again after the Se had been pushed 0.3 Å off its place, so that no symmetry could hold it. That gained no more than 0.02 eV. A lower form may still have been missed. Zero-point motion and the entropy of vibrations are left out."]}, "run_times": {"this_property": ["Choice of a supercell: 4 s on 16 vCPUs (AMD EPYC).", "r²SCAN single point, 3 runs (8 atoms, 1,125 k-points): 14 to 18 s each on 4 vCPUs (AMD EPYC), summing to 50 s.", "r²SCAN single point, 8 runs (72 atoms): from 46 s (16 k-points, spin-polarised) to 1.9 min (5×5×5 k-mesh) on 16 vCPUs (AMD EPYC), summing to 10 min.", "r²SCAN relaxation in a fixed cell, 12 runs (72 atoms, 16 k-points): from 29 s (4 steps) to 2.3 min (8 steps) on 16 vCPUs (AMD EPYC), summing to 12 min.", "Together these used 6.0 vCPU-hours.", "Its runs, timed or not, include those on the perfect crystal, but not any shared ones behind its elements' energies and its competing phases."]}}